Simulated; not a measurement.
{"formula": "YAg", "space_group": "Pm-3m", "property": "an error bar on a formation energy", "method": {"name": "BEEF-vdW's ensemble, starting from the crystal as relaxed in r²SCAN", "program": "VASP 6.6.1", "settings": {"compare": "elements"}, "run_in": "BEEF-vdW", "as_run": ["Energies in BEEF-vdW, by VASP. Each spread is one standard deviation over its ensemble of functionals, with the structures and densities held.", "The crystal was relaxed again in BEEF-vdW, without spin, as its ground state had no moments, and its volume grew by 3.4%."], "by_quantity": ["formation energy: BEEF-vdW, with its ensemble's spread"], "in_general": "The crystal, its elements and competing phases are relaxed in BEEF-vdW, which has an ensemble of variants (Wellendorff et al., 2012). All variants are GGAs with the same dispersion, so their spread misses shared errors. Of our 124 nonmagnetic compounds, 65% had a measured enthalpy within one spread. BEEF-vdW's formation enthalpies averaged 0.18 eV per atom too shallow for insulators, 0.12 for carbides, nitrides and borides, and about right for intermetallics. VASP gives the energies, their parts, forces and stresses, and ASE makes the ensemble's members from the parts. Our own scripts step the structures to their minima, take differences between phases, and work out the members' spread and shares."}, "notes": ["Energies in BEEF-vdW, by VASP. Each spread is one standard deviation over its ensemble of functionals, with the structures and densities held.", "It wasn't set against any competing phase."], "structure": {"cell": {"a": 3.625}, "sites": [["Y", "1a", 0, 0, 0], ["Ag", "1b", 0.5, 0.5, 0.5]], "relaxed_in": "r²SCAN", "starting_structure": "a measured one from the Crystallography Open Database"}, "values": {"formation_energy_in_BEEF-vdW_in_eV_per_atom": -0.323, "spread_of_the_formation_energy_over_BEEF-vdW's_ensemble_in_eV_per_atom": 0.113}, "notes_on_the_results": {"notes": ["The crystal was relaxed again in BEEF-vdW, without spin, as its ground state had no moments, and its volume grew by 3.4%.", "Formation energy: −0.323 eV per atom, with a spread of 0.113, from hcp Y (space group P6_3/mmc) and fcc Ag (space group Fm-3m)."], "on_the_method": {"uncertainty_of_the_calculation": {"formation energy": "0.11 eV per atom"}}}, "run_times": {"this_calculation": ["VASP, BEEF-vdW single point (2 atoms, 5×5×5 k-mesh, light settings): 10 s on 16 vCPUs (Intel Xeon).", "The learned potential PET-OMat, finite-difference Hessian to precondition DFT's relaxation, 2 runs (2 atoms): 8 to 9 s each on 4 vCPUs (AMD EPYC).", "VASP, BEEF-vdW relaxation, 2 runs (2 atoms, 3 steps): 34 s (11×11×11 k-mesh) and 57 s (2,916 k-points) on 16 vCPUs (Intel Xeon).", "VASP, BEEF-vdW single point with its error ensemble, 3 runs: from 16 s (1 atom, 18×18×18 k-mesh) to 35 s (2 atoms, 2,250 k-points) on 16 vCPUs (Intel Xeon), summing to 70 s.", "Together these used 47 vCPU-minutes."]}}